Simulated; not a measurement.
{"formula": "CaAl", "space_group": "Pbcm", "property": "Bader charges", "method": {"name": "r²SCAN, with Bader's analysis of the density", "program": "our DFT code", "known_error": "In our tests on over 100 crystals, our DFT code's and VASP's mean charges of an element differed by 0.01 e in the median, and by about 0.3 e at most, in perchlorates, where our DFT code's match a calculation with all the electrons."}, "notes": ["Sites are numbered by element in the order of the structure's list, and are given only where an element's atoms differ by 0.05 e or more.", "A Bader charge is not an oxidation state: in a salt it's usually smaller, and in an alloy it also counts how the atoms share the space.", "Our own script averages the atoms' charges, and gives any maximum of the density on a bond between two like atoms of a non-metal or metalloid to those atoms.", "Electrons between the atoms, as in an electride, count as an atom's unless the density has a maximum there."], "structure": {"cell": {"a": 6.07, "b": 11.888, "c": 5.746}, "sites": [["Ca", "4d", 0.1009, 0.166, 0.25], ["Ca", "4d", 0.3411, 0.4812, 0.25], ["Al", "4c", 0.5921, 0.25, 0], ["Al", "4d", 0.1652, 0.8979, 0.25]], "relaxed_in": "r²SCAN", "starting_structure": "a calculated one from the Alexandria database"}, "values": {"mean_charges_e": {"Ca": 1.27, "Al": -1.27}, "charges_of_unlike_sites_e": {"Al1": -0.93, "Al2": -1.6}, "mean_basin_volumes_Å3": {"Ca": 16.3, "Al": 35.5}}, "ground_state": {"method": "r²SCAN", "program": "our DFT code", "energy_above_hull_meV_per_atom": 14, "magnetic_order": "none"}, "notes_on_the_results": {"notes": ["The remaining notes are on the crystal's structure and ground state.", "Another structure of this formula, one built by analogy with a form of EuAl, in space group Pmmn, lies 14 meV per atom below the crystal."]}, "run_times": {"this_property": ["Our DFT code, r²SCAN single point with Bader charges (16 atoms, 216 k-points): 15 s on 16 vCPUs (Intel Xeon)."]}}